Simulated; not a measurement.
{"formula": "Ba2ScMg3Sn4", "space_group": "P-4m2", "property": "optical response and colour of a metal", "method": {"name": "r²SCAN", "program": "dft", "known_error": "In our tests on 21 metals, its reflectance near 633 nm missed the measured one by 4 percentage points in the median, but by 19 to 28 in copper, TiN and AuAl₂, and in an earlier test by 38 in VN."}, "notes": ["The spectrum is that of independent particles, without local fields or spin–orbit coupling. The free electrons' damping isn't calculated, but taken as 0.1 eV. The transitions between bands are smeared by 0.1 eV, and their lifetimes, which would smooth peaks and dips, are left out.", "A reflectance is a flat surface's at normal incidence, and the colour is that of its mirror reflection in daylight. They and ε are means over polarisations. The film is free-standing and has that mean ε, and the sunlight is AM1.5G. The sphere is far smaller than the wavelength, and a value for a range is a mean over photon energy. The dip is the lowest clear local minimum from 390 to 750 nm, and its place is only rough.", "The lowest plasmon is taken as the first energy at which ε₁ rises through zero with an ε₂ under 2, or under 5 if that zero is sharp. The strongest peak of energy loss can lie far higher. Over 8 eV ε₁ often grazes zero, so the plasmon can be many eV wide, and another zero could have counted. Its energy hasn't been tested against measurement."], "structure": {"cell": {"a": 5.002, "c": 11.906}, "sites": [["Ba", "2g", 0, 0.5, 0.2657], ["Sc", "1a", 0, 0, 0], ["Mg", "1b", 0.5, 0.5, 0], ["Mg", "2g", 0, 0.5, 0.6264], ["Sn", "1c", 0.5, 0.5, 0.5], ["Sn", "1d", 0, 0, 0.5], ["Sn", "2g", 0, 0.5, 0.8675]], "relaxed_in": "r²SCAN", "starting_structure": "a calculated one from the Alexandria database"}, "values": {"unscreened_plasma_energy_of_free_electrons_eV": 3.9, "least_unscreened_plasma_energy_over_polarisations_eV": 0.98, "polarisation_of_plasmon_and_onset": "across c", "lowest_plasmon_eV": 11.15, "interband_onset_eV": null, "reflectance_percent": {"450 nm": 46, "550 nm": 47, "633 nm": 48, "650 nm": 46}, "permittivity_at_633_nm": {"ε1": 7.1, "ε2": 18}, "dip_in_reflectance": {"wavelength_nm": 430, "reflectance_percent": 43}, "interband_ε2": {"0.5 eV": 16, "0.75 eV": 7.6, "1 eV": 6.2, "1.25 eV": 8.6, "1.5 eV": 14, "2 eV": 18, "3 eV": 14, "5 eV": 5.5}, "colour_CIELAB": {"L*": 74, "a*": 0, "b*": 1, "C*": 2}, "sunlight_absorbed_by_an_opaque_piece_percent": 50, "daylight_through_a_10_nm_film_percent": 27, "width_of_hyperbolic_range_eV": 0.74, "absorption_of_a_small_sphere_in_water_um2_per_um3": {"400 to 700 nm": 15, "700 to 1350 nm": 7.7}, "mean_interband_ε2_from_800_to_2500_nm": 9.2}, "ground_state": {"method": "r²SCAN", "program": "dft", "energy_above_hull_meV_per_atom": 35, "magnetic_order": "none"}, "notes_on_the_results": {"notes": ["The free electrons' plasma energy is 3.90 eV (4.7 across c and 1.0 along c). The plasmon is given for light polarised across c, where the crystal conducts best. That polarisation's ε₁ first rises through zero at 1.27 eV, but with an ε₂ of 8.9 that is too damped to count as a plasmon. The lowest zero that is sharp, or has little loss, is the plasmon at 11.15 eV.", "Up to 8 eV, the mean ε₂ of the transitions between bands has a local peak of 18 at 2.0 eV. For light polarised across c, the ε₂ of the transitions between bands is already over 1 at 0.3 eV, the lowest energy that is looked at, so no onset is given. A clear window, in which it stays under 1 just above the plasmon, is looked for only where the plasmon lies under 5 eV.", "At 633 nm, depending on the polarisation, it reflects 46% across c and 51% along c, a contrast of 5 points.", "Between 0.5 and 5 eV, a small sphere of it in water absorbs with its most prominent peak at 1.17 eV, where its cross-section for each volume is 10 μm² per μm³ and ε is −3.2 + 8.4i for the polarisation that absorbs most. By 5 eV that cross-section has risen further, to 97. The sphere's plasmon needs ε₁ near −3.5 and a small ε₂.", "From 0.3 eV, the lowest energy that is looked at, to 1.04 eV the crystal is hyperbolic: ε₁ is negative for one polarisation and positive for another, and in both larger in size than ε₂. The loss matters least at 0.60 eV, where ε is −54 + 25i across c and 18 + 3.3i along c. Its upper end is set by the negative ε₁, and just beyond it ε is −8.5 + 8.7i across c."]}, "run_times": {"this_property": ["r²SCAN single point with independent-particle optics (10 atoms, 196 k-points, 98-point k-mesh for the optics, 156 bands, k·p interpolation between the k-points): 3.1 min on 4 vCPUs (AMD EPYC)."]}}